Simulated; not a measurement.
{"formula": "SrAuSn3", "space_group": "Cmmm", "property": "relaxed structure and formation energy", "method": {"name": "r²SCAN", "program": "dft", "known_error": "On alloys and other crystals with few anions or none in our tests, it missed measured formation enthalpies by 0.05 eV per atom and volumes by 1.5% on average. Its competing phases and elements may have used any of our builds. Put on one zero, their energies agreed within 0.13 meV per atom in nine of ten, but about one magnetic run in fifty ended in another state."}, "notes": ["A learned potential took the relaxation's first steps, and DFT finished it. No distortion of lower symmetry was looked for, except any that an order of spins or orbitals brings, so the crystal may be unstable against one.", "The values with spin–orbit coupling rest on a further run, with no atom moved. All the others leave it out.", "The hull is built from a list of measured and predicted phases of these elements, in the same method. Most of those were relaxed by a learned potential and then loosely by DFT, which in a few left the potential's cell as it was.", "In our tests the cohesive energies of 22 transition metals missed by 0.4 eV per atom on average, and a compound carries its elements' errors in proportion.", "The states at the Fermi level are averaged over about 0.1 eV.", "A label such as Sn1 counts that element's sites, in the structure's order.", "The formation energy is relative to fcc Sr (ferromagnetic in r²SCAN, unlike the real metal; the moments lower that metal by about 8 meV per Sr atom), fcc Au and grey Sn.", "r²SCAN puts grey tin, the reference for Sn, about 0.1 eV per atom too far below white tin, the metal (against the real difference in Mehl et al., arXiv:2010.07168). So a metal's formation energy can be about 0.1 eV too high for each Sn atom, as our fit to measured intermetallics also finds, with a wide scatter. That changes its energy above the hull only where elemental Sn is a competing phase."], "structure": {"cell": {"a": 4.706, "b": 25.361, "c": 4.723}, "sites": [["Sr", "4i", 0, 0.1679, 0], ["Au", "4j", 0, 0.3851, 0.5], ["Sn", "4i", 0, 0.4433, 0], ["Sn", "4j", 0, 0.0567, 0.5], ["Sn", "4j", 0, 0.2805, 0.5]], "relaxed_in": "r²SCAN", "before_relaxation": {"source": "a calculated one from the Alexandria database", "space_group": "Cmmm", "cell": {"a": 4.732, "b": 25.735, "c": 4.739}, "sites": [["Sr", "4i", 0, 0.1676, 0], ["Au", "4j", 0, 0.384, 0.5], ["Sn", "4i", 0, 0.4435, 0], ["Sn", "4j", 0, 0.0564, 0.5], ["Sn", "4j", 0, 0.2801, 0.5]]}}, "values": {"formation_energy_eV_per_atom": -0.44, "energy_above_hull_meV_per_atom": 49, "cohesive_energy_eV_per_atom": 3.44, "band_gap_eV": 0.0, "states_at_fermi_level_per_eV_per_atom": 0.3, "unenhanced_sommerfeld_coefficient_mJ_per_K2_per_mol_of_atoms": 0.72, "density_g_per_cm3": 7.55, "volume_Å3_per_atom": 28.19, "magnetic_order": "none", "formation_energy_with_spin_orbit_eV_per_atom": -0.446, "band_gap_with_spin_orbit_eV": 0.0, "states_at_fermi_level_with_spin_orbit_per_eV_per_atom": 0.31, "dimensions_of_bonding": 3, "is_polar": false, "nearest_neighbours_Å": {"Au–Sn": 2.65, "Sr–Sn": 3.58}, "neighbours": {"Sr": "10 Sn at 3.58 to 3.70 Å and 4 Au at 3.59 Å", "Au": "5 Sn (1 at 2.65, 2 at 2.78 and 2 at 2.79 Å) and 4 Sr at 3.59 Å", "Sn1": "2 Au at 2.79 Å, 5 Sn (1 at 2.87 and 4 at 3.33 Å) and 2 Sr at 3.67 Å", "Sn2": "2 Au at 2.78 Å, 5 Sn (1 at 2.87 and 4 at 3.33 Å) and 2 Sr at 3.68 Å", "Sn3": "1 Au at 2.65 Å, 2 Sn at 2.81 Å and 6 Sr (4 at 3.58 and 2 at 3.70 Å)"}, "lowest_mixture_of_other_formulas": [{"formula": "SrAuSn", "space_group": "Pnma", "share_of_atoms": 0.6, "formation_energy_eV_per_atom": -0.815, "structure_is_from": "the Materials Project"}, {"formula": "Sn", "share_of_atoms": 0.4}], "energy_above_that_mixture_meV_per_atom": 49}, "notes_on_the_results": {"notes": ["Another structure of this formula, one built by analogy with a form of BaAuSn₃, in space group I4mm, lies 3 meV per atom below the crystal, which counts as a tie, and has nearly the same volume.", "No moments survive from a start with parallel spins."]}, "run_times": {"relaxation_and_ground_state": ["The learned potential PET-MAD, first guess at the structure, which DFT may not use (10 atoms): 13 s on 4 vCPUs (Intel Xeon).", "r²SCAN single point, 3 runs (10 atoms): from 14 s (120 k-points, light settings) to 25 s (120 k-points, spin-polarised, light settings) on 4 vCPUs (AMD EPYC), summing to 56 s.", "r²SCAN single point (10 atoms, 432 k-points): 11 s on 16 vCPUs (AMD EPYC).", "r²SCAN relaxation (10 atoms, 160 k-points, 5 steps): 13 s on 16 vCPUs (AMD EPYC).", "r²SCAN single point with band energies (10 atoms, 243 k-points, bands at 166 k-points): 13 s on 16 vCPUs (AMD EPYC).", "r²SCAN single point with density of states (10 atoms, 72 k-points, 576-point k-mesh for the density of states): 11 s on 16 vCPUs (AMD EPYC).", "r²SCAN+SOC single point with density of states (10 atoms, 72 k-points, 576-point k-mesh for the density of states): 36 s on 16 vCPUs (AMD EPYC).", "Together these used 27 vCPU-minutes."]}}